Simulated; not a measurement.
{"formula": "Mn4N", "space_group": "Pm-3m", "property": "lattice thermal conductivity", "of": {"temperature_K": 600}, "method": {"name": "the phonons' Boltzmann equation with three-phonon, four-phonon and isotope scattering but none by electrons or spins, and wave-like tunnelling between branches, on forces from r²SCAN", "program": "The DFT code, phono3py 4.13 and FourPhonon 1.3, with our own scripts for the force constants", "known_error": "In our test on six metals, against the lattice's part in published calculations that have the electrons' scattering, three came within 15% and three were about 2 to 4 times too high, and four carbides and nitrides that we checked for their high values were 4 to 9 times too high."}, "notes": ["The conductivity is a mean over directions, for the perfect lattice as it is at 0 K, whether or not that survives to this temperature.", "The force constants were fitted to the forces in 74 randomly displaced supercells, without the long-range forces of Born charges, which need a gap.", "In r²SCAN the crystal has no gap, or one of under 0.1 eV. Heat that electrons carry, which is most of a good metal's, is left out, and so is their scattering of phonons. In our test, InAs, InSb and black phosphorus, whose calculated gaps are under 0.1 eV, came within 13% of their measured conductivities. Cu, TiC and θ-TaN came within 15% of the lattice's part in published calculations that have that scattering, but W was 4 times as high. Al was about 2 to 3.5 times as high as published even without it.", "The strongest bonds set the cubic forces' share, which says little of a loosely held atom.", "The carriers' medians are weighted by the heat that each mode carries, and that of the free path needn't be the product of the other two. These medians follow whichever modes still carry the heat, so more scattering can raise them.", "Branches are counted from the lowest at each wavevector.", "The phonons' mesh has 2,197 wavevectors, and a listed mode's share of the heat is that of all its equivalent wavevectors together. The modes nearest Γ also stand for the longer waves that the mesh misses, so their shares, and those of the lowest frequencies, depend on the mesh. The four-phonon rates are sampled at random, so the lifetime and share of a mode that is scattered mostly that way can be far off.", "Tunnelling between branches is in the conductivity, and is left out of the shares of the heat and of the medians. Tunnelling isn't calculated again for any figure in grains, with one isotope or without four-phonon scattering.", "The grains' walls are taken to scatter every phonon.", "The heat capacity and the diffusivity too are the vibrations' alone.", "The supercells' electrons are smeared by 0.2 eV, which weakens any anomaly that comes from the Fermi surface.", "Wavevectors q are in the reciprocal axes of the conventional cell.", "The remaining notes are on the crystal's structure and ground state.", "r²SCAN can give a metal moments that are too large, or that the real one lacks, and can choose the wrong order.", "r²SCAN's large moments on Mn made several metals' volumes over 5% too large in our tests."], "caution": "Some of these results are doubtful; see the notes after them.", "structure": {"cell": {"a": 3.973}, "sites": [["Mn", "1a", 0, 0, 0], ["Mn", "3c", 0, 0.5, 0.5], ["N", "1b", 0.5, 0.5, 0.5]], "relaxed_in": "r²SCAN", "starting_structure": "a calculated one from the Materials Project"}, "values": {"conductivity_W_per_m_K": 8.8, "isotopically_pure_conductivity_W_per_m_K": 8.8, "conductivity_in_100_nm_grains_W_per_m_K": 7.1, "lattice_thermal_diffusivity_mm2_per_s": 2.8, "isochoric_heat_capacity_MJ_per_m3_K": 3.16, "heat_carriers": {"median_free_path_nm": 13, "median_speed_km_per_s": 2.7, "median_lifetime_ps": 6.4, "percent_of_heat_capacity_that_carries_half_the_heat": 4.1}, "frequency_below_which_heat_is_carried_cm-1": {"50%": 120, "90%": 205}, "percent_of_heat_by_frequency_cm-1": {"0 to 50": 13, "50 to 75": 10, "75 to 100": 11, "100 to 125": 17, "125 to 150": 16, "150 to 175": 12, "175 to 200": 9, "200 to 225": 6, "225 to 250": 2, "over 250": 3}, "percent_of_heat_by_branch": {"1": 16, "2": 21, "3": 29, "4": 5, "5": 3, "6": 6, "7 to 15": 21}, "modes_that_carry_the_most_heat": [{"branch": 3, "at": "q = (1/13, 0, 0)", "equivalent_wavevectors": 6, "frequency_cm-1": 43, "speed_km_per_s": 6.4, "lifetime_ps": 26, "percent_of_heat": 4.1}, {"branch": 3, "at": "q = (1/13, 1/13, 0)", "equivalent_wavevectors": 12, "frequency_cm-1": 57, "speed_km_per_s": 6.0, "lifetime_ps": 13, "percent_of_heat": 3.1}, {"branch": 3, "at": "q = (3/13, 2/13, 1/13)", "equivalent_wavevectors": 48, "frequency_cm-1": 132, "speed_km_per_s": 3.9, "lifetime_ps": 9.1, "percent_of_heat": 2.5}, {"branch": 2, "at": "q = (1/13, 1/13, 0)", "equivalent_wavevectors": 12, "frequency_cm-1": 38, "speed_km_per_s": 4.0, "lifetime_ps": 23, "percent_of_heat": 2.3}, {"branch": 3, "at": "q = (2/13, 1/13, 0)", "equivalent_wavevectors": 24, "frequency_cm-1": 88, "speed_km_per_s": 5.2, "lifetime_ps": 8.3, "percent_of_heat": 2.3}, {"branch": 3, "at": "q = (2/13, 1/13, 1/13)", "equivalent_wavevectors": 24, "frequency_cm-1": 95, "speed_km_per_s": 5.2, "lifetime_ps": 8.0, "percent_of_heat": 2.1}, {"branch": 1, "at": "q = (1/13, 1/13, 0)", "equivalent_wavevectors": 12, "frequency_cm-1": 33, "speed_km_per_s": 3.6, "lifetime_ps": 19, "percent_of_heat": 1.6}, {"branch": 3, "at": "q = (2/13, 2/13, 1/13)", "equivalent_wavevectors": 24, "frequency_cm-1": 112, "speed_km_per_s": 4.8, "lifetime_ps": 7.3, "percent_of_heat": 1.6}], "heat_capacity_weighted_anharmonic_linewidth_percent_of_frequency": 1.3, "cubic_forces_at_classical_thermal_displacements_percent_of_harmonic": 22, "four_phonon_percent_of_heat_carrying_phonons_scattering": 24, "tunnelling_percent_of_conductivity": 1}, "ground_state": {"method": "r²SCAN", "program": "dft", "energy_above_hull_meV_per_atom": 0, "magnetic_order": "ferrimagnetic"}, "notes_on_the_results": {"notes": ["Its phonons live so long that scattering by electrons, which is left out, may well dominate. So the conductivity may be several times too high, and fall too fast with temperature.", "The forces are those of its ferrimagnetic order at 0 K. Heat that the spins carry is left out, and so is their scattering of phonons.", "The conductivity would be 48% higher without four-phonon scattering, and 4% higher in the relaxation-time approximation. The rise without four-phonon scattering is more than those collisions' share suggests, partly since it rests on modes with little other scattering, which are sampled coarsely.", "Our own correction for the longest sound waves, which phono3py's mesh samples poorly, gives 6% of the conductivity.", "A separate calculation of its harmonic spectrum, by frozen waves, found no imaginary mode at its own wavevectors.", "The remaining notes are on the crystal's structure and ground state.", "Learned potentials relaxed some other structures of this formula and put them higher, and DFT didn't calculate them, so one may still be lower."]}, "run_times": {"this_property": ["Drawing of randomly displaced supercells: 1 s on 4 vCPUs (AMD EPYC).", "r²SCAN single point, 78 runs (spin-polarised): from 37 s (20 atoms, 75 k-points) to 5.0 min (30 atoms, 120 k-points) on 16 vCPUs, summing to 2.0 h.", "phono3py and FourPhonon, phonon Boltzmann transport with three-phonon scattering and randomly sampled four-phonon processes, after a fit of force constants to given forces (5 atoms, 2,197 three-phonon q-points): 61 s on 16 vCPUs (AMD EPYC).", "Together these used 33 vCPU-hours."]}}